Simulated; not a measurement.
{"subject": "Segregation of H as an interstitial to the (101) twin boundary of NiSi (MnP type)", "series": ["Guests as interstitials at the (101) twin boundary of NiSi (MnP type), in which the guest changes", "H as an interstitial at the grain boundaries of NiSi (MnP type), in which the boundary changes"], "method": "Plane-wave PAW r²SCAN, at a cutoff of 510 eV, with no spin–orbit coupling, zero-point energy or entropy. The periodic cell has 224 sites and one guest for every 1.01 nm² of the boundary, 10.1 Å from its images. Its size is fixed, and its second boundary, whose atoms are held, is 13.3 Å away. The learned potential PET-MAD proposed forms at the boundary from 66 starts. r²SCAN relaxed 7 of those forms, mostly the likeliest to be lowest. The perfect crystal, in a cell of 96 sites, was searched likewise. Throughout, the perfect crystal included, the guest is an added atom. It may prefer another sort of site, which isn't compared here. The boundary has more symmetry than the whole cell, so some of the forms that were relaxed may be near copies. Only the lowest of any that match is listed. A guest beside a vacancy wasn't tried, and a large one may lie lower there. Relaxations ran to 0.015 eV/Å, looser than the program's default, on 4 k-points with a Gaussian smearing of 0.25 eV. Each energy is a single point on 21 k-points, at a smearing of 0.15 eV, with a search for lower electronic states, extrapolated to no smearing. In those the program solves a few k-points and interpolates to the rest, which isn't its default, and the search's trials take a coarser mesh. The other cells' meshes are about as dense. The other methods are such single points on r²SCAN's lowest structures, scaled to their own volume of NiSi: PBEsol (480 eV, lengths × 0.9978) and RPBE (480 eV, lengths × 1.0162). Neighbours are an element's atoms up to 1.25 times as far as its nearest. A segregation energy is a form's energy less that of the guest's lowest form in the perfect crystal, so a negative one means that the boundary binds it. Whether the guest would dissolve or precipitate isn't tested.", "known_errors": "In our tests on 6 cases in conducting compounds, twice the area moved the lowest segregation energy by 0.03 eV on average (3% of the mean size, and at most 0.05 eV), and the change in the work of separation by 0.02 eV on average (2% of the mean size, and at most 0.03 eV). Harder searches on other potentials found a form over 0.05 eV lower, in the bulk or at the boundary, in 1 of 20 random cases, and on the faces in 1 of 20. The wider cells were of NiAl, RuAl and TiN, the searches were in those, ZrN and TaN, and neither had a silicide or an antisite. An added guest in a conducting compound has many forms. ", "lab_check": "Too few measurements could be compared to pass or fail our segregation energies in conducting compounds. Against the only one, a loosely measured free energy in NiAl, r²SCAN bound the guest too strongly, by 438% of the measured size.", "clean_boundary": {"method": "r²SCAN", "crystal": "MnP type", "disorientation_deg": 85.01, "energy_J_m2": 0.573, "excess_volume_A": 0.15, "work_of_separation_J_m2": 3.5, "roomiest_hole_radius_A": 2.06, "roomiest_hole_radius_in_the_bulk_A": 1.93, "repeat_in_coincidence_cells": 2, "found_by": "A search of 978 trials on interatomic potentials, ranked by the learned PET-MAD, varied the grains' slide, the boundary's number of atoms and its repeat, at the crystal's composition. r²SCAN relaxed the lowest candidates, and this is the lowest of those that ended soundly, or the simplest that ties with it."}, "in_the_perfect_crystal": [{"form": "interstitial", "r²SCAN": {"nearest_site_of_the_clean_cell_A": 1.66, "guest_to_neighbours_A": {"Ni": [1.67, 1.74, 1.74], "Si": [1.9, 1.99]}, "guest_Voronoi_volume_A3": 7.3, "largest_move_of_the_host_A": 0.15, "guest_Bader_charge_e": -0.29}}, {"form": "interstitial", "r²SCAN": {"nearest_site_of_the_clean_cell_A": 1.58, "guest_to_neighbours_A": {"Ni": [1.59, 1.6], "Si": [1.82, 1.82]}, "guest_Voronoi_volume_A3": 7.4, "largest_move_of_the_host_A": 0.17, "guest_Bader_charge_e": -0.45, "above_the_lowest_eV": 0.24}}], "at_the_boundary": [{"form": "interstitial, 0.6 Å from the plane", "r²SCAN": {"nearest_site_of_the_clean_cell_A": 1.61, "guest_to_neighbours_A": {"Ni": [1.64, 1.84, 1.87], "Si": [2.08, 2.37]}, "guest_Voronoi_volume_A3": 9.1, "largest_move_of_the_host_A": 0.46, "guest_Bader_charge_e": -0.23, "segregation_energy_eV": -0.79}}, {"form": "interstitial, 1.1 Å from the plane", "r²SCAN": {"nearest_site_of_the_clean_cell_A": 1.63, "guest_to_neighbours_A": {"Ni": [1.65, 1.65], "Si": [1.85]}, "guest_Voronoi_volume_A3": 9.2, "largest_move_of_the_host_A": 0.23, "guest_Bader_charge_e": -0.33, "segregation_energy_eV": -0.5}}, {"form": "interstitial, 0.9 Å from the plane", "r²SCAN": {"nearest_site_of_the_clean_cell_A": 1.5, "guest_to_neighbours_A": {"Ni": [1.59, 1.59], "Si": [1.89, 1.92]}, "guest_Voronoi_volume_A3": 8.2, "largest_move_of_the_host_A": 0.21, "guest_Bader_charge_e": -0.37, "segregation_energy_eV": -0.22}}], "lowest_form": {"segregation_energy_eV": {"r²SCAN": -0.79, "PBEsol": -0.76, "RPBE": -0.68}, "agreement": "The methods agree on the sign. In r²SCAN, PBEsol and RPBE the boundary binds the guest. They span 0.11 eV, or 14% of the largest."}, "cohesion": {"method": "The cell is parted at the weakest cut that was found for the clean boundary (others may be as weak) by 13 Å of vacuum, with a dipole correction, and relaxed. The change in the work of separation is the guest's energy on the faces less that in its lowest form at the boundary (Rice and Wang's measure), so a positive one strengthens it and a negative one embrittles it. This is ideal brittle parting, with no plasticity, and it matters only as far as the guest gathers there. r²SCAN relaxed 7 of the potential's forms on the faces.", "lab_check": "Too few measurements could be compared to pass or fail our changes to cohesion in conducting compounds. r²SCAN had the right sign for 0 of 2 guests that mechanical tests find to strengthen NiAl's boundaries, or for 2 of 2 with the guest left where the cut finds it. No other compound was checked.", "doubts": ["Some of these results are doubtful; see the notes after them."], "with_the_guest_in_its_lowest_form_on_or_just_under_either_face": {"form": "added, 1.2 Å beyond the outermost plane of a face that ends in Ni and Si", "r²SCAN": {"guest_to_neighbours_A": {"Ni": [1.6], "Si": [1.67]}, "largest_move_of_the_host_A": 0.04, "guest_Bader_charge_e": -0.56, "change_in_work_function_eV": 0.03, "segregation_energy_eV": -1.53}, "change_in_work_of_separation_eV_per_guest": {"r²SCAN": -0.75, "PBEsol": -0.6, "RPBE": -0.7}, "at_this_coverage": {"r²SCAN": {"J_m2": -0.12, "percent_of_the_clean_work": -3.4}}, "agreement": "The methods agree on the sign. In r²SCAN, PBEsol and RPBE it lowers the work of separation of the boundary. They span 0.15 eV, or 20% of the largest."}, "with_the_guest_left_where_that_cut_finds_it": {"form": "added, 0.6 Å beyond the outermost plane of a face that ends in Ni and Si", "r²SCAN": {"guest_to_neighbours_A": {"Ni": [1.59], "Si": [1.67]}, "largest_move_of_the_host_A": 0.18, "guest_Bader_charge_e": -0.48, "change_in_work_function_eV": -0.07, "segregation_energy_eV": -1.31}, "change_in_work_of_separation_eV_per_guest": {"r²SCAN": -0.53, "PBEsol": -0.41, "RPBE": -0.51}, "at_this_coverage": {"r²SCAN": {"J_m2": -0.08, "percent_of_the_clean_work": -2.4}}, "agreement": "The methods agree on the sign. In r²SCAN, PBEsol and RPBE it lowers the work of this parting, which isn't the easiest. They span 0.12 eV, or 23% of the largest."}, "notes_on_the_results": {"doubts": ["So its faces are metastable, and the value of a guest that disturbs them is unsure by up to about 1.3 eV."]}}, "structure": {"about": "The lowest form at the boundary, relaxed in r²SCAN, in Å, from the guest outwards. The boundary is normal to z.", "cell": [[6.689, 7.559, 0.0], [-6.689, 7.559, 0.0], [0.0, 0.0, 26.658]], "atoms": "H 0.00 0.00 0.00; Ni 0.01 -1.08 1.23; Ni -1.79 0.36 -0.20; Ni 1.82 0.36 -0.20; Si 0.01 2.04 -0.38; Si 0.01 -2.23 -0.78; Si -1.67 0.44 2.05; Si 1.70 0.44 2.05; Ni -1.53 -1.19 -2.27; Ni 1.55 -1.19 -2.27; Si -1.64 1.13 -2.39; Si 1.66 1.13 -2.39; Ni -1.59 2.60 1.17; Ni 1.61 2.60 1.17; Si -1.66 -2.68 1.26; Si 1.69 -2.68 1.26; Ni 0.01 0.11 3.57; Si 0.01 2.32 2.74; Ni 0.01 2.76 -2.45; Ni -3.31 -1.08 1.34; Si -3.32 -1.52 -0.85; Ni 3.33 -1.08 1.34; Si 3.34 -1.52 -0.85; Si 0.01 -2.15 3.29; Si -3.32 2.21 -0.30; Si 3.35 2.21 -0.30; Ni -1.92 -3.46 -0.91; Ni 1.95 -3.46 -0.91; Si 0.01 -1.45 -3.89; Ni -1.85 4.11 -0.91; Ni 1.87 4.11 -0.91; Si 0.01 1.64 -4.44; Ni -4.79 0.32 -0.21; Ni 4.82 0.32 -0.21; Si -3.35 2.35 2.66; Si 3.37 2.35 2.66; Si -1.67 -3.36 -3.15; Ni -1.66 0.08 -4.61; Ni -3.34 0.14 3.59; Si 1.69 -3.36 -3.15; Ni 1.69 0.08 -4.61; Ni 3.36 0.14 3.59; Ni -3.32 2.70 -2.48; Ni 3.34 2.70 -2.48; Si -3.33 -2.14 3.32; Si 3.35 -2.14 3.32; Si -3.32 -1.42 -3.77; Si 3.34 -1.42 -3.77; Si -1.67 4.92 1.26; Ni -1.66 -3.71 3.47; Ni -1.56 -4.98 1.14; Si 1.69 4.92 1.26; Ni 1.59 -4.98 1.14; Ni 1.69 -3.71 3.47; Ni 0.01 -4.82 -2.36; Ni -1.66 -1.49 4.90; Ni 1.68 -1.49 4.90; Si -5.00 0.42 2.03; Si 5.02 0.42 2.03; Si -1.66 0.77 5.12; Ni -1.67 3.86 3.47; Ni 1.69 3.85 3.47; Si 1.69 0.77 5.13; Ni 0.01 2.35 4.98; Si -1.67 4.23 -3.17; Si 1.70 4.23 -3.16; Si 0.01 5.55 -0.76; Si -5.00 1.14 -2.38; Si 5.02 1.14 -2.38; Ni -5.09 -1.18 -2.27; Ni 5.12 -1.18 -2.28; Si -3.33 1.64 -4.45; Si 3.35 1.64 -4.45; Si 0.01 -5.88 -0.36; Si 0.01 -5.24 2.74; Ni 0.02 -3.66 -4.70; Ni 0.01 3.91 -4.72; Ni 0.01 -1.42 -6.12; Si 0.01 5.41 3.28; Ni -3.34 2.35 4.95; Ni 3.36 2.35 4.95; Ni 0.01 6.51 1.27; Ni -1.66 2.29 -6.04; Ni 1.68 2.29 -6.04; Si 0.02 -1.77 6.47; Ni -5.00 0.09 -4.59; Ni 5.02 0.09 -4.59; Ni -3.33 -3.63 -4.71; Ni 3.35 -3.63 -4.71; Si -1.66 -3.69 5.74; Si 1.69 -3.70 5.74; Si -1.66 0.09 -6.87; Ni -3.33 -1.42 -6.08; Si 1.69 0.08 -6.88; Ni 3.35 -1.42 -6.08; Si -1.66 3.86 5.73; Si 1.69 3.86 5.74; Si -1.66 -3.00 -6.25; Si 1.68 -3.01 -6.26; Ni -5.01 -1.50 4.90; Ni 5.03 -1.50 4.90; Ni 0.01 -5.21 4.98; Si 0.01 1.32 7.09; Si -5.01 0.76 5.14; Si 5.03 0.77 5.12; Si 0.01 6.12 -3.87; Si 0.01 -5.92 -4.40; Ni -1.66 -0.26 7.22; Ni 1.69 -0.26 7.27; Si -3.34 -1.77 6.47; Si 3.36 -1.77 6.47; Si 0.01 2.01 -7.61; Si -1.67 4.56 -6.25; Si 1.69 4.55 -6.26; Si -3.33 1.33 7.08; Si 3.36 1.33 7.08; Ni 0.01 3.59 7.31; Ni -1.66 -5.27 -6.02; Ni 1.68 -5.27 -6.03; Ni 0.02 -7.45 3.58; Ni 0.01 -3.97 7.31; Ni 0.01 -0.19 -8.44; Si -5.00 0.08 -6.87; Si 5.03 0.09 -6.86; Si -3.34 2.02 -7.60; Si 3.36 2.02 -7.60; Si 0.01 -2.46 -8.22; Ni 0.01 6.14 -6.11; Si 0.02 5.79 6.47; Ni -3.33 3.59 7.31; Ni 5.03 -0.26 7.23; Ni 3.36 3.59 7.31; Ni -5.00 -0.26 7.27; Ni 0.02 -1.76 8.74; Ni 1.69 1.95 8.63; Ni -1.66 1.98 8.63; Ni -3.33 -0.19 -8.44; Ni 3.37 -0.19 -8.44; Si -3.33 -2.45 -8.21; Si 3.36 -2.45 -8.21; Ni -1.66 3.52 -8.35; Ni 1.69 3.52 -8.40; Si 0.01 -5.55 -7.60; Ni -1.66 -4.04 -8.35; Si 0.01 -6.24 7.09; Ni 1.69 -4.04 -8.40; Ni -3.34 -1.76 8.74; Ni 3.35 -1.76 8.74; Si -1.66 -0.22 9.45; Si 1.69 -3.32 8.88; Si 0.01 5.10 -8.22; Si -1.66 -3.32 8.94; Si 1.69 -0.26 9.57; Si 1.68 4.24 8.88; Si -1.66 4.24 8.94; Ni -1.66 -1.79 -9.76; Ni 1.69 -1.83 -9.76; Ni 0.02 2.02 -9.87; Si 1.69 0.46 -10.01; Si -1.66 0.46 -10.07; Si 0.02 1.68 10.18; Ni -1.66 -5.57 8.63; Ni 1.68 -5.61 8.63; Ni 0.02 5.80 8.74; Ni -3.34 2.02 -9.87; Ni 3.35 2.02 -9.87; Si 5.03 -0.22 9.45; Si -5.00 -0.26 9.57; Si -3.34 1.68 10.18; Si 3.35 1.68 10.18; Ni -0.11 -0.49 11.06; Ni -5.00 -1.83 -9.76; Ni 5.03 -1.79 -9.76; Si -5.01 0.46 -10.01; Ni 0.01 7.37 -8.44; Si 5.03 0.46 -10.07; Si -1.66 3.56 -10.58; Si 0.01 -2.80 10.94; Ni 0.02 -5.54 -9.87; Si 1.69 3.52 -10.70; Si -1.66 -4.00 -10.58; Ni 1.69 3.19 10.86; Si 0.01 -2.10 -11.31; Ni -3.20 -0.49 11.06; Ni -1.66 3.15 10.99; Si 1.69 -4.03 -10.70; Ni 3.49 -0.49 11.06; Si 0.02 -5.88 10.18; Si -3.33 -2.80 10.94; Si 3.36 -2.80 10.94; Ni 1.69 -4.37 10.86; Si 0.01 4.76 10.94; Ni -1.66 -4.41 10.99; Si -3.34 -2.10 -11.31; Si 3.35 -2.10 -11.31; Si 0.01 0.98 -12.07; Ni 1.69 -0.59 -11.99; Ni -1.66 -0.63 -12.12; Ni 0.28 1.76 12.42; Si 0.02 5.46 -11.31; Si -3.33 0.98 -12.07; Si 3.36 0.98 -12.07; Si 1.69 -0.16 12.46; Ni -0.11 3.29 -12.19; Si -1.66 0.51 12.56; Ni -0.11 -4.27 -12.19; Ni 3.09 1.76 12.42; Ni -5.00 -0.59 -11.99; Ni -3.20 3.29 -12.19; Ni -3.60 1.76 12.42; Ni 3.49 3.29 -12.19; Ni -0.11 7.07 11.06; Ni 5.03 -0.63 -12.12; Ni 0.28 -2.02 13.11; Si -5.00 -0.16 12.46; Si -1.66 -3.27 12.97; Si 5.03 0.51 12.56; Ni 3.09 -2.02 13.11; Si 1.69 3.62 13.06; Ni 0.28 -5.80 12.42; Ni -3.60 -2.02 13.11; Si 1.69 -3.94 13.06; Si 0.01 -6.58 -12.07; Si -1.66 4.29 12.97; Ni 0.28 5.54 13.11"}, "run_times": ["relaxations with the learned potential PET-MAD, which propose the guest's sites, 3 runs (96 to 224 atoms): 107 to 416 s each on 16 vCPUs (AMD EPYC, Intel Xeon).", "r²SCAN relaxation, 8 runs (96 to 97 atoms): 110 to 321 s each on 8 vCPUs (AMD EPYC).", "r²SCAN single point, with a search for lower electronic states, in the DFT code, 3 runs (96 to 97 atoms): 454 to 654 s each on 8 vCPUs (AMD EPYC).", "PBEsol stresses of the perfect crystal, for its lattice, in the DFT code (8 atoms): 54 s on 16 vCPUs (AMD EPYC).", "PBEsol single point, with a search for lower electronic states, in the DFT code, 2 runs (96 to 97 atoms): 291 to 303 s each on 8 vCPUs (AMD EPYC).", "RPBE stresses of the perfect crystal, for its lattice, in the DFT code (8 atoms): 49 s on 16 vCPUs (AMD EPYC).", "RPBE single point, with a search for lower electronic states, in the DFT code, 2 runs (96 to 97 atoms): 293 s each on 8 vCPUs (AMD EPYC).", "r²SCAN relaxation, 11 runs (224 to 225 atoms): 243 to 491 s each on 16 vCPUs (AMD EPYC, Intel Xeon).", "r²SCAN single point, with a search for lower electronic states, in the DFT code (224 atoms): 903 s on 32 vCPUs (AMD EPYC).", "r²SCAN relaxation, 13 runs (224 to 225 atoms): 14 to 26 s each on one H200.", "r²SCAN single point, with a search for lower electronic states, in the DFT code, 8 runs (224 to 225 atoms): 49 to 98 s each on one H200.", "PBEsol single point, with a search for lower electronic states, in the DFT code, 5 runs (224 to 225 atoms): 28 to 54 s each on one H200.", "RPBE single point, with a search for lower electronic states, in the DFT code, 5 runs (224 to 225 atoms): 31 to 64 s each on one H200."]}